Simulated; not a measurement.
{"film": "amorphous In–Ga–Zn oxide (In:Ga:Zn = 3:2:1)", "defect": "one Cl in place of an O", "series": "Cl atoms in place of O in amorphous In–Ga–Zn oxide (In:Ga:Zn = 3:2:1), from site to site", "method": "Plane-wave PAW DFT in our DFT code, at the one k-point (¼, ¼, ¼) and at the film's own fixed lattice. r²SCAN found the structures, with the middle of a smooth cutoff at 330 eV in the searches and then at 540 eV. HSE06, DD-PBE0 and HISS are single points at those structures, at 510 eV. DD-PBE0 has 1/ε∞ = 0.267 of exact exchange, by the film's calculated ε∞, and HISS is a double range-separated hybrid. An even number of electrons was relaxed without spin, and then tested for a lower magnetic state in r²SCAN, but not in the hybrids. \"HSE06, relaxed\" is no single point, but has each structure converged again in HSE06. At each charge DFT relaxed starting structures about the site. Where a first round of those gave a form of the wanted sort, with an even number of electrons, a learned potential proposed more. The lowest form of that sort was taken, which needn't be the lowest in the cell. Where hops were searched, it then settled, step by step, into any lower minimum that it reaches with its charge kept, either over less than 0.2 eV or, if that minimum is no hop away, by a way no higher than its lowest hop. The film wasn't annealed about it. At +1 it's the ion Cl⁻ at the chosen O's site, or within 2.5 Å of it. At −1, r²SCAN searched for a form that traps two further electrons on metals, of which one lies within 4.2 Å of that site or of the ion. Where there is none, or the level (+1/−1) lies over the conduction edge, it's a shallow donor as far as this search shows, and any such trap is at most metastable. Its starts had the ion at or beside its site, so that form and level are for an ion that has had no time to diffuse away. Parting into a neutral vacancy and a distant ion is often lower, and is estimated apart, where both were calculated. That adds the vacancy's formation energy to that of the added ion that is its cell's lowest in r²SCAN, with no interaction or barrier. Charge 0 wasn't searched, since all three traps of one electron that we tested gave it to the band in a larger cell. A formation energy has the Fermi level at the same method's conduction edge, counts Cl from ½Cl₂ and O from ½O₂ at rest, and has Kumagai and Oba's correction for a charge's images. A level (q/q′) is the Fermi level at which those charges' lowest forms tie. Unless they say otherwise, levels are counted from the same method's conduction edge in the perfect cell, with its atoms at rest, so a positive one is in the band. The valence edge is that cell's highest filled level, and a level under it means that the holes would rather be in the band. Two charges' forms may lie at different places, and what is calculated from both then includes the energy of that move. The edges are from a 2×2×2 mesh through Γ. Electrons that spread over more than a quarter of the atoms are the band's, and give no value. Atoms' charges and spins, lengths and harmonic wavenumbers are r²SCAN's, the last with all but the defect's own atoms held. A free energy adds the ideal gases, those atoms' modes and an O₂'s spin states, less the chosen O's three modes for each O of the film that those atoms include or replace, and no other change in the film's vibrations or edges. To see whether the glass itself had relaxed, each of r²SCAN's forms was undone and relaxed, which can miss a gain. A form one hop away wasn't, and may include one. It's the end of a hop that was recorded, and others may end lower. In, Ga and Zn count as bonded to O, F or N within 2.65, 2.35 and 2.5 Å, and to Cl within 0.35 more. Two anions are bonded within 2.1 Å, or 2.3 with Cl. A metal's count of O leaves out an added O₂. Its bond to O is broken or made if it passes that length by 0.15 Å on both sides. Coordinates are in Å from the middle of the defect's anions, or from the O that has most of a lone hole, as are a form's distances to the chosen site and to other forms. The film's change leaves out any atom that is added or taken out, with its bonds.", "film's_making": "The film is modelled by 8 cubic, periodic and stoichiometric cells of 174 atoms, with no surface and no hydrogen of their own. A learned potential cooled each from a melt, at 10 K/ps from 1,900 to 700 K, at no pressure. r²SCAN relaxed the cells to zero pressure, though a cube keeps a shear stress of about 1 GPa, and aged them: it put a vacancy (neutral, and +2) or a proton at each O, or a hydride beside each metal atom, relaxed, undid that and relaxed again, and kept any form that was over 0.04 eV lower with no O–O or metal–metal bond. A wider search can still find lower ones. A sputtered or ALD film isn't made so, and its structure may differ.", "known_errors": "At 30 sites of ten such defects in three compositions, r²SCAN's search was repeated with up to twice the starts and other random shakes. Of their 55 forms, 51 kept their energy within 0.05 eV. The other four differed by 0.3 to 0.5 eV (20 to 35% of r²SCAN's mean gap), two each way, so a search can miss a lower form. The two that fell were among the five traps beside F or Cl, so the level (+1/−1) may well be too high, there by 0.15 eV. In cells four times as large, relaxed again in r²SCAN at the lower cutoff and with no new search, 55 formation energies moved by 0.13 eV, and 39 levels by 0.12 (root mean squares; both about 9% of that gap). Those of charged added O, of two holes and of two trapped electrons moved by up to 0.5. At the same structures, 16 r²SCAN levels differed in VASP by 0.04 eV, and 47 formation energies by 0.08 (root mean squares; 3 and 6% of that gap). At 15 sites this defect's formation energy at +1 was higher there, by 0.13 eV (9%) on average, for a reason that we haven't traced. From each method's conduction edge, 27 two-electron levels of added O, and of N, F or Cl in an O's place, lay on average 0.60 eV higher in r²SCAN than in the RPA with G₀W₀'s edge, and 0.42 higher in HSE06 (20 and 14% of G₀W₀'s gap). DD-PBE0's and HISS's differed from the RPA's by 2 and 4% of it (root mean squares).", "lab_check": "No energy or level of this defect in an amorphous film was compared with a measurement, so those and their trends with composition are unchecked. In crystals, the enthalpies of making ZnCl₂, GaCl₃ and InCl₃ from their metals' oxides and Cl₂, with O₂ given off, were compared with measured ones, at 298 K and with r²SCAN's harmonic modes. HSE06's were 0.06 eV off for each Cl (a root mean square; 25% of these small enthalpies), within our bar of 0.2 eV, r²SCAN's 28%, DD-PBE0's 24% and HISS's 9%. HSE06's changes between metals were off by 12% of the measured changes, within our bar of 50%. None has dispersion, which would lower these open crystals, so errors may cancel there. HSE06's gap of amorphous InGaZnO₄ is 21% under measured ones, and DD-PBE0's and HISS's are 8 to 9% over.", "cell": {"atoms": "In36 Ga24 Zn12 O102", "side_Å": 13.03, "film's_density_g/cm³": 6.15}, "site": "cell 4, site 122 (In3Ga), an O that was chosen at random, apart from its cell's others", "that_O_in_the_perfect_film": {"its_metals_(and_how_many_O_each_has)": "Ga at 1.97 Å (5 O), In at 2.12 Å (6 O), In at 2.19 Å (6 O), In at 2.22 Å (6 O)", "Bader_charge_e": -1.29, "electron's_potential_energy_over_the_mean_at_O_eV": 0.03, "atoms_within_3.5_Å_of_it_xyz": "O 0.00 0.00 0.00; Ga 1.67 -1.05 0.00; In -0.28 1.18 -1.74; In -1.41 -1.60 -0.51; In -1.38 1.03 1.39; O 0.80 -2.01 -1.40; O -1.99 -0.06 -2.03; O 1.67 -1.62 1.77; O -1.91 2.21 -0.38; O 2.92 0.24 -0.37; O -2.95 -0.32 0.36; O 1.12 2.70 -1.12; O -0.88 -2.82 1.06; O -0.62 0.08 3.09; O -0.21 2.58 2.02; O 2.21 1.15 2.39"}, "cell's_gap_eV": {"r²SCAN": 1.33, "HSE06": 2.38, "DD-PBE0": 3.24, "HISS": 3.36, "HSE06, relaxed": 2.49}, "calculated_static_permittivity_in_the_correction": 14.0, "charges": [{"charge": "+1", "starting_structures": "24", "it_is": "a chloride ion", "its_anions": [{"atom": "Cl", "its_metals_(and_how_many_O_each_has)": "Ga at 2.45 Å (4 O), In at 2.50 Å (5 O), In at 2.56 Å (5 O), In at 2.66 Å (5 O)", "Bader_charge_e": -0.62}], "from_the_chosen_site_Å": 0.45, "film's_change": {"furthest_move": "Zn by 1.34 Å", "move_over_0.5_Å": "1 Zn and 1 Ga", "bonds_broken": "2 Zn–O", "bonds_made": "1 Zn–O"}, "atoms_within_3.5_Å_xyz": "Cl 0.00 0.00 0.00; Ga 1.79 -1.63 -0.35; In -0.55 1.00 -2.22; In -1.89 1.14 1.29; In -1.74 -1.87 -0.74; O 0.55 -2.29 -1.57; O 1.51 -1.97 1.47; O 2.81 -0.13 -0.73; O -1.00 -0.04 2.79; O 0.86 2.46 -1.50; O 1.93 0.86 2.15; O -2.21 2.07 -0.63; O -0.44 2.49 1.79; O -2.17 -0.30 -2.25; O -3.19 -0.46 0.14; O -1.25 -2.99 0.89", "its_own_atoms'_wavenumbers_cm⁻¹": [309, 272, 204], "formation_energy_eV": {"r²SCAN": 1.81, "HSE06": 2.1, "DD-PBE0": 2.46, "HISS": 2.6, "HSE06, relaxed": 2.17}, "of_which_the_images'_correction_in_r²SCAN_eV": 0.1, "to_add_for_a_free_energy_eV": {"against": "1 bar of Cl₂ and 0.2 bar of O₂", "100 °C": -0.03}}, {"charge": "−1", "starting_structures": "47, of which 35 shared their charge with a band, or had no bond to hold it", "it_is": "a chloride ion, with two electrons trapped near it", "its_anions": [{"atom": "Cl", "its_metals_(and_how_many_O_each_has)": "In at 2.53 Å (5 O), Ga at 2.54 Å (3 O), In at 2.57 Å (4 O), In at 2.60 Å (5 O)", "Bader_charge_e": -0.62}], "trapped_electrons": {"of_the_highest_filled_level": "Ga with 3 O has 19% (and gains 0.62 e), Ga with 3 O has 18% (and gains 0.60 e)", "closest_of_those_metals": "Ga–Ga at 2.55 Å, against 3.39 in the perfect film"}, "from_the_chosen_site_Å": 0.21, "film's_change": {"furthest_move": "O by 1.94 Å", "move_over_0.5_Å": "2 O, 1 Ga and 1 In", "bonds_broken": "1 In–O and 2 Ga–O", "bonds_made": "4 In–O"}, "atoms_within_3.5_Å_xyz": "Cl 0.00 0.00 0.00; In -0.39 0.85 -2.35; Ga 1.86 -1.70 -0.33; In -1.91 -1.62 -0.58; In -1.77 1.26 1.43; O 1.62 -1.78 1.58; O 2.82 -0.09 -0.71; O 0.90 2.43 -1.42; O -0.84 0.10 2.92; O -0.47 -1.18 -2.88; O -1.04 -2.86 0.81; O -3.14 -0.22 0.41; O -2.47 0.04 -2.01; O 2.01 1.10 2.24; O -0.37 2.61 1.97; O -2.27 2.36 -0.30", "its_own_atoms'_wavenumbers_cm⁻¹": [269, 256, 220], "trapped_electrons'_Kohn–Sham_level_from_the_conduction_edge_eV": {"r²SCAN": -0.95, "HSE06": -1.63, "DD-PBE0": -2.44, "HISS": -2.3, "HSE06, relaxed": -1.71}, "formation_energy_eV": {"r²SCAN": 4.5, "HSE06": 4.39, "DD-PBE0": 4.01, "HISS": 4.18, "HSE06, relaxed": 4.31}, "of_which_the_images'_correction_in_r²SCAN_eV": 0.09, "to_add_for_a_free_energy_eV": {"against": "1 bar of Cl₂ and 0.2 bar of O₂", "100 °C": -0.03}}], "between_the_charges'_forms_in_r²SCAN_Å": {"+1 and −1": 0.3}, "levels_from_the_conduction_edge_eV": {"(+1/−1)": {"r²SCAN": 1.35, "HSE06": 1.15, "DD-PBE0": 0.78, "HISS": 0.79, "HSE06, relaxed": 1.07}}, "stablest_of_these_charges_at_the_conduction_edge,_before_any_hop": {"r²SCAN": "+1", "HSE06": "+1", "DD-PBE0": "+1", "HISS": "+1", "HSE06, relaxed": "+1"}, "those_methods_agree_on_it": true, "formation_energy_of_this_site's_bare_vacancy,_before_any_settling_elsewhere,_by_charge_eV": {"+2": {"r²SCAN": 3.36, "HSE06": 3.53, "DD-PBE0": 4.31, "HISS": 4.7, "HSE06, relaxed": 3.64}, "0": {"r²SCAN": 3.84, "HSE06": 3.69, "DD-PBE0": 3.77, "HISS": 4.31, "HSE06, relaxed": 3.69}}, "energy_of_filling_it_from_½Cl₂,_with_electrons_at_the_conduction_edge_eV": {"from charge 0 to +1": {"r²SCAN": -2.03, "HSE06": -1.59, "DD-PBE0": -1.31, "HISS": -1.71, "HSE06, relaxed": -1.52}, "from charge +2 to +1": {"r²SCAN": -1.55, "HSE06": -1.43, "DD-PBE0": -1.85, "HISS": -2.09, "HSE06, relaxed": -1.47}}, "if_it_parts_into_that_vacancy_and_a_distant_ion": {"added_ions_compared_in_this_cell": 1, "formation_energy_of_the_lowest_at_−1_eV": {"r²SCAN": -1.13, "HSE06": -1.08, "DD-PBE0": -1.5, "HISS": -1.76, "HSE06, relaxed": -1.14}, "its_sum_with_the_neutral_vacancy's_eV": {"r²SCAN": 2.71, "HSE06": 2.6, "DD-PBE0": 2.26, "HISS": 2.55, "HSE06, relaxed": 2.54}, "that_sum_over_the_searched_form_at_−1_eV": {"r²SCAN": -1.79, "HSE06": -1.79, "DD-PBE0": -1.75, "HISS": -1.63, "HSE06, relaxed": -1.76}, "level_(+1/−1)_with_that_sum,_from_the_conduction_edge_eV": {"r²SCAN": 0.45, "HSE06": 0.25, "DD-PBE0": -0.1, "HISS": -0.03, "HSE06, relaxed": 0.19}, "note": "The bare vacancy is shallow in r²SCAN, so the band may take its electrons."}, "notes": ["At charge +1, this is the form into which it settled while its hops were searched, 0.06 eV under the first search's lowest in r²SCAN. ", "In r²SCAN, HSE06, DD-PBE0, HISS and relaxed HSE06 it's a shallow donor here, unless the ion can leave its site behind, and this form at −1 is at most metastable."], "note_on_the_runs": "A run of rough relaxations has up to four, with the time of all and the steps of the longest.", "run_times": ["rough r²SCAN relaxations of a search, in our DFT code, 31 runs (174 atoms): 87 to 2,089 s each on 4 vCPUs (AMD EPYC, AMD EPYC 9755, Intel Xeon).", "relaxations with a learned potential, and not DFT (174 atoms): 9 s on one shared H100.", "r²SCAN relaxation and single point, in our DFT code, 4 runs (174 atoms): 229 to 441 s each on 8 vCPUs (AMD EPYC, AMD EPYC 9755, Intel Xeon).", "single points in HSE06, DD-PBE0, HISS, with the search for lower states, in our DFT code, 3 runs (174 atoms): 40 to 59 s each on one H100.", "HSE06 relaxation and single point, in our DFT code, 3 runs (174 atoms): 25 to 42 s each on one H100.", "r²SCAN force constants by finite differences, in our DFT code, 4 runs (174 atoms): 228 to 409 s each on 8 vCPUs (AMD EPYC, AMD EPYC 9755, Intel Xeon).", "the molecule Cl₂ in each method, with its modes, in our DFT code (2 atoms): 168 s on 8 vCPUs (AMD EPYC).", "the molecule O₂ in each method, in our DFT code (2 atoms): 291 s on 8 vCPUs (AMD EPYC).", "rough r²SCAN relaxations of a search, in our DFT code (174 atoms): 7 s on one H200.", "r²SCAN relaxation and single point, in our DFT code (174 atoms): 12 s on one H200.", "single points in HSE06, DD-PBE0, HISS, with the search for lower states, in our DFT code (174 atoms): 38 s on one H200.", "HSE06 relaxation and single point, in our DFT code (174 atoms): 21 s on one H200.", "single points in r²SCAN, HSE06, DD-PBE0, HISS, with the search for lower states, in our DFT code (174 atoms): 120 s on one H200.", "single points in HSE06, with the search for lower states, in our DFT code (174 atoms): 36 s on one H200."]}